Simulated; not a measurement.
{"formula": "MgHg2Se2S", "space_group": "Cmc2_1", "property": "spontaneous polarisation and its reversal", "method": {"name": "r²SCAN+rVV10, with a search for a non-polar structure from which the Berry phase could be followed, at 0 K", "program": "The DFT code, with our own scripts for that search", "known_error": "In our tests on eight crystals a second program repeated the reference's energy within about 4 meV per atom, but those references all had sound paths to their crystals, and lay less than 200 meV per atom above them."}, "notes": ["The reference was relaxed with its symmetry held, and is given with its own axes, origin and order of sites.", "The search went on to far references, which take a large shear, or a shift of over 1.2 Å for some atom or 0.56 Å as a root mean square.", "Of four far references that were found, DFT was given only the two that a learned potential, PET-OMat, chose after relaxing each itself. No value here is the potential's.", "The values leave out spin–orbit coupling.", "The remaining notes are on the crystal's structure and ground state.", "Without spin–orbit coupling, a narrow gap in r²SCAN+rVV10 of a compound of Sb, Te, Hg or Tl can be too wide as well as too narrow."], "caution": "Some of these results are doubtful; see the notes after them.", "structure": {"cell": {"a": 12.689, "b": 7.304, "c": 6.915}, "sites": [["Mg", "4a", 0, 0.1529, 0], ["Hg", "8b", 0.1619, 0.3232, 0.4789], ["Se", "8b", 0.1591, 0.3288, 0.8652], ["S", "4a", 0, 0.1498, 0.3524]], "relaxed_in": "r²SCAN+rVV10", "starting_structure": "a calculated one from the Alexandria database"}, "values": {"spontaneous_polarisation_μC_per_cm2": null, "switching_barrier_upper_bound_meV_per_atom": null, "polar_well_depth_upper_bound_meV_per_atom": null, "ideal_switching_field_upper_bound_MV_per_cm": null, "reference_energy_above_the_crystal_meV_per_atom": 114, "reference_structure": {"space_group": "Cmcm", "cell": {"a": 13.427, "b": 7.719, "c": 5.984}, "sites": [["Mg", "4c", 0, 0.157, 0.25], ["Hg", "8g", 0.1619, 0.6731, 0.25], ["Se", "8g", 0.1625, 0.3298, 0.25], ["S", "4c", 0, 0.8443, 0.25]]}}, "ground_state": {"method": "r²SCAN+rVV10", "program": "dft", "energy_above_hull_meV_per_atom": 85, "magnetic_order": "none"}, "notes_on_the_results": {"notes": ["No polarisation or barrier is given. The reference is a non-polar structure halfway to the reversed crystal, but it has no gap, or one under 0.15 eV, in r²SCAN+rVV10 (whose gaps are usually too narrow). Each atom is taken straight to a nearby place of its kind in the reversed copy, so routes on which a group turns far, and most on which layers slide, aren't tried.", "With no path to it, a reference this high says little of how firmly the crystal is polar, and no depth is given for the polar well.", "A far one, in space group C2/c, lies 455 meV per atom above the crystal. It gives no polarisation, since it has no gap, or one under 0.15 eV, in r²SCAN+rVV10 (whose gaps are usually too narrow).", "A far one, in space group C2/c, lies 467 meV per atom above the crystal. It gives no polarisation, since it has no gap, or one under 0.15 eV, in r²SCAN+rVV10 (whose gaps are usually too narrow)."]}, "run_times": {"this_property": ["r²SCAN+rVV10 relaxation, 9 runs (12 atoms): from 16 s (144 k-points, 5 steps) to 79 s (320 k-points, 7 steps) on 16 vCPUs (AMD EPYC), summing to 5.2 min.", "The learned potential PET-OMat, screening of polarisation-switching paths (12 atoms, 4 paths): 18 s on 4 vCPUs (Intel Xeon).", "r²SCAN+rVV10 single point, 2 runs (12 atoms): 14 s (320 k-points) and 21 s (384 k-points) on 16 vCPUs (AMD EPYC).", "Together these used 93 vCPU-minutes."]}}